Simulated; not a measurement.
{"material": "amorphous Al₀.₇Sc₀.₃O₁.₅ on GaN", "family": "amorphous insulators on GaN and silicon carbide", "design": {"channel": "GaN", "host": "Al", "guest": "Sc", "share": 0.3, "nitrogen": 0}, "what": "one periodic stack of amorphous Al₀.₇Sc₀.₃O₁.₅ and GaN(0001), with two interfaces", "formula": "Al35Ga120Sc15H18N120O84", "method": "Quenched from the melt with the learned potential PET-MAD, and partly relaxed in r²SCAN with the channel's inner planes held. The barriers use this stack's line-up, HSE06 edges for the channel, and dielectric-dependent PBE0 edges for the vibrating glass. The channel is two mirrored halves, whose backs are capped with hydrogen and face each other across a gap.", "check_against_measurements": {"summary": "Barriers for holes were compared with 18 photoemission values from three groups, mostly of simple oxides on GaN. A change of insulator within one group's values was 0.63 eV off, against 1.03 eV for predicting no change, but among the metal oxides alone it was hardly better than predicting no change. Barriers for electrons failed the same check (1.6 eV off, no better than no change), and oxynitrides, the interface's own dipole and the other properties are unchecked.", "properties": {"barrier for holes": {"bar": "missed, with an error in a change of 0.63 eV, where 0.5 was allowed and predicting no change gives 1.03", "least_change_taken_as_resolved": "0.65 eV"}}, "failed": {"barrier for electrons": "an error in a change of 1.63 eV, against a bar of 0.50 and 1.60 for predicting no change"}}, "known_limit": "Against 12 measured cases on GaN and SiC, ten of this method's conduction edges were within about 0.8 eV, as often high as low. MgO's was about 3 eV too low, and that of an oxide of Al and Ti 1.5 eV too high. So a change in the barrier for electrons between insulators was no better than predicting none.", "caveats": ["By our own rule, a cell is partly crystallised if its cations' strongest Bragg peak is over half a perfect crystal's. Glassy ones have 0.15 to 0.4 of it, and some lie between.", "The hybrid's gaps of these glasses can miss those of real films by about 2 eV either way. Silica's is 9.9 eV against a measured 8.9 (Afanas'ev and Stesmans, 2000), and MgO's barriers on GaN are 2.3 eV for holes and 0.1 for electrons, against a measured 1.2 and 2.8 (Supardan and colleagues, 2019)."], "against_photoemission": "This very pair wasn't compared. In the check's Al₂O₃ on GaN, the insulator's conduction edge over the channel's valence edge is 0.13 eV above the median of 3 series of measurements (whose values span 0.8 eV), and the barrier for holes is within 0.1 eV of the median of 2 series of measurements (whose values span 0.8 eV). This design may miss by another amount.", "quench_ps": 14.1, "partly_crystallised": false, "strongest_bragg_peak_of_the_cations": 0.218, "barriers_ev": {"electrons": 1.986, "holes": 1.636}, "r2scan_gap_at_one_k_point_ev": 2.25, "largest_force_left_ev_angstrom": 0.123, "structure_from_learned_potential": {"lattice_angstrom": [[9.567, 5.524, 0.0], [-9.567, 5.524, 0.0], [0.0, 0.0, 46.16]], "sites_fractional": [["Ga", 0.0003, 0.4991, 0.6074], ["Ga", 0.1686, 0.8368, 0.61], ["Ga", 0.9994, 0.0007, 0.6093], ["Ga", 0.1674, 0.3347, 0.6065], ["Ga", 0.3332, 0.6652, 0.6055], ["Ga", 0.3303, 0.1681, 0.6063], ["Ga", 0.5031, 0.5005, 0.6098], ["Ga", 0.6633, 0.8325, 0.6058], ["Ga", 0.4983, 0.9951, 0.6088], ["Ga", 0.6713, 0.3375, 0.6103], ["Ga", 0.8295, 0.6687, 0.6055], ["Ga", 0.8331, 0.1654, 0.6082], ["N", 0.1653, 0.6687, 0.5946], ["N", 0.3338, 0.0011, 0.5948], ["N", 0.1627, 0.1662, 0.5933], ["N", 0.3369, 0.4988, 0.5938], ["N", 0.4973, 0.8328, 0.5923], ["N", 0.5036, 0.3343, 0.5949], ["N", 0.6624, 0.665, 0.5925], ["N", 0.8333, 0.9983, 0.5941], ["N", 0.664, 0.1667, 0.5956], ["N", 0.835, 0.5016, 0.5945], ["N", 0.0026, 0.8353, 0.5946], ["N", 0.9994, 0.3336, 0.5935], ["Ga", 0.1661, 0.6674, 0.5518], ["Ga", 0.3335, 0.9997, 0.5521], ["Ga", 0.1656, 0.1662, 0.5513], ["Ga", 0.3346, 0.4996, 0.5515], ["Ga", 0.4999, 0.8338, 0.5508], ["Ga", 0.5013, 0.3342, 0.5523], ["Ga", 0.6652, 0.6659, 0.551], ["Ga", 0.8339, 0.9999, 0.5518], ["Ga", 0.6659, 0.1667, 0.5526], ["Ga", 0.8332, 0.4995, 0.5517], ["Ga", 0.0012, 0.8344, 0.552], ["Ga", 0.9997, 0.3331, 0.5514], ["N", 0.0, 0.5, 0.5377], ["N", 0.1667, 0.8333, 0.5377], ["N", 0.0, 0.0, 0.5377], ["N", 0.1667, 0.3333, 0.5377], ["N", 0.3333, 0.6667, 0.5377], ["N", 0.3333, 0.1667, 0.5377], ["N", 0.5, 0.5, 0.5377], ["N", 0.6667, 0.8333, 0.5377], ["N", 0.5, 0.0, 0.5377], ["N", 0.6667, 0.3333, 0.5377], ["N", 0.8333, 0.6667, 0.5377], ["N", 0.8333, 0.1667, 0.5377], ["Ga", 0.0, 0.5, 0.4953], ["Ga", 0.1667, 0.8333, 0.4953], ["Ga", 0.0, 0.0, 0.4953], ["Ga", 0.1667, 0.3333, 0.4953], ["Ga", 0.3333, 0.6667, 0.4953], ["Ga", 0.3333, 0.1667, 0.4953], ["Ga", 0.5, 0.5, 0.4953], ["Ga", 0.6667, 0.8333, 0.4953], ["Ga", 0.5, 0.0, 0.4953], ["Ga", 0.6667, 0.3333, 0.4953], ["Ga", 0.8333, 0.6667, 0.4953], ["Ga", 0.8333, 0.1667, 0.4953], ["N", 0.1667, 0.6667, 0.4814], ["N", 0.3333, 1.0, 0.4814], ["N", 0.1667, 0.1667, 0.4814], ["N", 0.3333, 0.5, 0.4814], ["N", 0.5, 0.8333, 0.4814], ["N", 0.5, 0.3333, 0.4814], ["N", 0.6667, 0.6667, 0.4814], ["N", 0.8333, 1.0, 0.4814], ["N", 0.6667, 0.1667, 0.4814], ["N", 0.8333, 0.5, 0.4814], ["N", 0.0, 0.8333, 0.4814], ["N", 1.0, 0.3333, 0.4814], ["Ga", 0.1667, 0.6667, 0.439], ["Ga", 0.3333, 1.0, 0.439], ["Ga", 0.1667, 0.1667, 0.439], ["Ga", 0.3333, 0.5, 0.439], ["Ga", 0.5, 0.8333, 0.439], ["Ga", 0.5, 0.3333, 0.439], ["Ga", 0.6667, 0.6667, 0.439], ["Ga", 0.8333, 1.0, 0.439], ["Ga", 0.6667, 0.1667, 0.439], ["Ga", 0.8333, 0.5, 0.439], ["Ga", 0.0, 0.8333, 0.439], ["Ga", 1.0, 0.3333, 0.439], ["N", 0.0, 0.5, 0.4252], ["N", 0.1667, 0.8333, 0.4252], ["N", 0.0, 0.0, 0.4252], ["N", 0.1667, 0.3333, 0.4252], ["N", 0.3333, 0.6667, 0.4252], ["N", 0.3333, 0.1667, 0.4252], ["N", 0.5, 0.5, 0.4252], ["N", 0.6667, 0.8333, 0.4252], ["N", 0.5, 0.0, 0.4252], ["N", 0.6667, 0.3333, 0.4252], ["N", 0.8333, 0.6667, 0.4252], ["N", 0.8333, 0.1667, 0.4252], ["Ga", 0.0, 0.5, 0.3828], ["Ga", 0.1667, 0.8333, 0.3828], ["Ga", 0.0, 0.0, 0.3828], ["Ga", 0.1667, 0.3333, 0.3828], ["Ga", 0.3333, 0.6667, 0.3828], ["Ga", 0.3333, 0.1667, 0.3828], ["Ga", 0.5, 0.5, 0.3828], ["Ga", 0.6667, 0.8333, 0.3828], ["Ga", 0.5, 0.0, 0.3828], ["Ga", 0.6667, 0.3333, 0.3828], ["Ga", 0.8333, 0.6667, 0.3828], ["Ga", 0.8333, 0.1667, 0.3828], ["N", 0.1667, 0.6667, 0.3689], ["N", 0.3333, 1.0, 0.3689], ["N", 0.1667, 0.1667, 0.3689], ["N", 0.3333, 0.5, 0.3689], ["N", 0.5, 0.8333, 0.3689], ["N", 0.5, 0.3333, 0.3689], ["N", 0.6667, 0.6667, 0.3689], ["N", 0.8333, 1.0, 0.3689], ["N", 0.6667, 0.1667, 0.3689], ["N", 0.8333, 0.5, 0.3689], ["N", 0.0, 0.8333, 0.3689], ["N", 1.0, 0.3333, 0.3689], ["H", 0.3333, 1.0, 0.3468], ["H", 0.1667, 0.1667, 0.3468], ["H", 0.3333, 0.5, 0.3468], ["H", 0.5, 0.8333, 0.3468], ["H", 0.6667, 0.6667, 0.3468], ["H", 0.6667, 0.1667, 0.3468], ["H", 0.8333, 0.5, 0.3468], ["H", 0.0, 0.8333, 0.3468], ["H", 1.0, 0.3333, 0.3468], ["Ga", 0.0026, 0.5022, 0.0003], ["Ga", 0.1713, 0.8331, 0.999], ["Ga", 0.0037, 0.9989, 0.9993], ["Ga", 0.1677, 0.3337, 0.0001], ["Ga", 0.3359, 0.6699, 0.0014], ["Ga", 0.3348, 0.1675, 0.0002], ["Ga", 0.5006, 0.4993, 0.0002], ["Ga", 0.6714, 0.8345, 0.9984], ["Ga", 0.5061, 0.9986, 0.001], ["Ga", 0.6726, 0.3356, 0.0012], ["Ga", 0.8332, 0.6664, 0.0015], ["Ga", 0.8402, 0.1656, 0.9998], ["N", 0.1676, 0.6676, 0.0146], ["N", 0.3379, 0.0012, 0.0137], ["N", 0.1691, 0.1682, 0.014], ["N", 0.3338, 0.5003, 0.0135], ["N", 0.5055, 0.8329, 0.0142], ["N", 0.5034, 0.3338, 0.0138], ["N", 0.6666, 0.6668, 0.0141], ["N", 0.8368, 0.9972, 0.014], ["N", 0.6726, 0.1672, 0.0136], ["N", 0.8368, 0.5017, 0.0147], ["N", 0.0035, 0.8324, 0.013], ["N", 0.0027, 0.3356, 0.0138], ["Ga", 0.1665, 0.667, 0.0564], ["Ga", 0.3338, 0.0001, 0.056], ["Ga", 0.1668, 0.1668, 0.0562], ["Ga", 0.3333, 0.4998, 0.0562], ["Ga", 0.5014, 0.8333, 0.0563], ["Ga", 0.5003, 0.3334, 0.0562], ["Ga", 0.6664, 0.6671, 0.0562], ["Ga", 0.8336, 0.9991, 0.056], ["Ga", 0.6677, 0.1667, 0.0562], ["Ga", 0.8341, 0.5003, 0.0567], ["Ga", 0.001, 0.8337, 0.0558], ["Ga", 0.0003, 0.3337, 0.0562], ["N", 0.0, 0.5, 0.0701], ["N", 0.1667, 0.8333, 0.0701], ["N", 0.0, 0.0, 0.0701], ["N", 0.1667, 0.3333, 0.0701], ["N", 0.3333, 0.6667, 0.0701], ["N", 0.3333, 0.1667, 0.0701], ["N", 0.5, 0.5, 0.0701], ["N", 0.6667, 0.8333, 0.0701], ["N", 0.5, 0.0, 0.0701], ["N", 0.6667, 0.3333, 0.0701], ["N", 0.8333, 0.6667, 0.0701], ["N", 0.8333, 0.1667, 0.0701], ["Ga", 0.0, 0.5, 0.1125], ["Ga", 0.1667, 0.8333, 0.1125], ["Ga", 0.0, 0.0, 0.1125], ["Ga", 0.1667, 0.3333, 0.1125], ["Ga", 0.3333, 0.6667, 0.1125], ["Ga", 0.3333, 0.1667, 0.1125], ["Ga", 0.5, 0.5, 0.1125], ["Ga", 0.6667, 0.8333, 0.1125], ["Ga", 0.5, 0.0, 0.1125], ["Ga", 0.6667, 0.3333, 0.1125], ["Ga", 0.8333, 0.6667, 0.1125], ["Ga", 0.8333, 0.1667, 0.1125], ["N", 0.1667, 0.6667, 0.1264], ["N", 0.3333, 1.0, 0.1264], ["N", 0.1667, 0.1667, 0.1264], ["N", 0.3333, 0.5, 0.1264], ["N", 0.5, 0.8333, 0.1264], ["N", 0.5, 0.3333, 0.1264], ["N", 0.6667, 0.6667, 0.1264], ["N", 0.8333, 1.0, 0.1264], ["N", 0.6667, 0.1667, 0.1264], ["N", 0.8333, 0.5, 0.1264], ["N", 0.0, 0.8333, 0.1264], ["N", 1.0, 0.3333, 0.1264], ["Ga", 0.1667, 0.6667, 0.1688], ["Ga", 0.3333, 1.0, 0.1688], ["Ga", 0.1667, 0.1667, 0.1688], ["Ga", 0.3333, 0.5, 0.1688], ["Ga", 0.5, 0.8333, 0.1688], ["Ga", 0.5, 0.3333, 0.1688], ["Ga", 0.6667, 0.6667, 0.1688], ["Ga", 0.8333, 1.0, 0.1688], ["Ga", 0.6667, 0.1667, 0.1688], ["Ga", 0.8333, 0.5, 0.1688], ["Ga", 0.0, 0.8333, 0.1688], ["Ga", 1.0, 0.3333, 0.1688], ["N", 0.0, 0.5, 0.1827], ["N", 0.1667, 0.8333, 0.1827], ["N", 0.0, 0.0, 0.1827], ["N", 0.1667, 0.3333, 0.1827], ["N", 0.3333, 0.6667, 0.1827], ["N", 0.3333, 0.1667, 0.1827], ["N", 0.5, 0.5, 0.1827], ["N", 0.6667, 0.8333, 0.1827], ["N", 0.5, 0.0, 0.1827], ["N", 0.6667, 0.3333, 0.1827], ["N", 0.8333, 0.6667, 0.1827], ["N", 0.8333, 0.1667, 0.1827], ["Ga", 0.0, 0.5, 0.2251], ["Ga", 0.1667, 0.8333, 0.2251], ["Ga", 0.0, 0.0, 0.2251], ["Ga", 0.1667, 0.3333, 0.2251], ["Ga", 0.3333, 0.6667, 0.2251], ["Ga", 0.3333, 0.1667, 0.2251], ["Ga", 0.5, 0.5, 0.2251], ["Ga", 0.6667, 0.8333, 0.2251], ["Ga", 0.5, 0.0, 0.2251], ["Ga", 0.6667, 0.3333, 0.2251], ["Ga", 0.8333, 0.6667, 0.2251], ["Ga", 0.8333, 0.1667, 0.2251], ["N", 0.1667, 0.6667, 0.2389], ["N", 0.3333, 1.0, 0.2389], ["N", 0.1667, 0.1667, 0.2389], ["N", 0.3333, 0.5, 0.2389], ["N", 0.5, 0.8333, 0.2389], ["N", 0.5, 0.3333, 0.2389], ["N", 0.6667, 0.6667, 0.2389], ["N", 0.8333, 1.0, 0.2389], ["N", 0.6667, 0.1667, 0.2389], ["N", 0.8333, 0.5, 0.2389], ["N", 0.0, 0.8333, 0.2389], ["N", 1.0, 0.3333, 0.2389], ["H", 0.3333, 1.0, 0.261], ["H", 0.1667, 0.1667, 0.261], ["H", 0.3333, 0.5, 0.261], ["H", 0.5, 0.8333, 0.261], ["H", 0.6667, 0.6667, 0.261], ["H", 0.6667, 0.1667, 0.261], ["H", 0.8333, 0.5, 0.261], ["H", 0.0, 0.8333, 0.261], ["H", 1.0, 0.3333, 0.261], ["O", 0.2996, 0.483, 0.9106], ["Sc", 0.5156, 0.1726, 0.9419], ["Sc", 0.4793, 0.3036, 0.6695], ["O", 0.0373, 0.0173, 0.9598], ["O", 0.6762, 0.8426, 0.7394], ["O", 0.7999, 0.634, 0.9615], ["O", 0.6394, 0.6359, 0.9089], ["O", 0.3643, 0.9991, 0.9188], ["O", 0.2249, 0.8599, 0.842], ["O", 0.293, 0.132, 0.7441], ["O", 0.6816, 0.822, 0.9581], ["O", 0.023, 0.246, 0.6956], ["Al", 0.3714, 0.0341, 0.7253], ["O", 0.1908, 0.5258, 0.6994], ["Sc", 0.9716, 0.8164, 0.6689], ["O", 0.6401, 0.9097, 0.8946], ["O", 0.7441, 0.8973, 0.8151], ["Al", 0.8023, 0.2935, 0.7337], ["O", 0.6938, 0.3423, 0.9608], ["Sc", 0.6543, 0.474, 0.7681], ["Al", 0.3661, 0.3323, 0.7345], ["O", 0.0025, 0.0056, 0.7124], ["O", 0.4, 0.3544, 0.8334], ["Sc", 0.0177, 0.7022, 0.7285], ["O", 0.1737, 0.1723, 0.9146], ["Sc", 0.1842, 0.5259, 0.9381], ["O", 0.0263, 0.0154, 0.8622], ["Al", 0.5184, 0.2885, 0.8319], ["Al", 0.6531, 0.6789, 0.6642], ["Al", 0.6798, 0.0087, 0.8278], ["O", 0.8133, 0.3119, 0.6956], ["Al", 0.9344, 0.0058, 0.8266], ["Al", 0.5839, 0.2587, 0.8863], ["O", 0.4877, 0.619, 0.8009], ["O", 0.6476, 0.396, 0.8616], ["Al", 0.8167, 0.9193, 0.7122], ["Sc", 0.2713, 0.2236, 0.7999], ["O", 0.3192, 0.1917, 0.6455], ["O", 0.6416, 0.6654, 0.8516], ["O", 0.4828, 0.135, 0.8594], ["O", 0.7543, 0.659, 0.7927], ["Al", 0.5508, 0.6683, 0.7259], ["O", 0.6926, 0.3697, 0.651], ["O", 0.1704, 0.3511, 0.6469], ["O", 0.0178, 0.0062, 0.6498], ["O", 0.3324, 0.2946, 0.6972], ["O", 0.1102, 0.3136, 0.8658], ["O", 0.3977, 0.6432, 0.7453], ["Al", 0.3821, 0.5038, 0.8292], ["O", 0.6397, 0.3517, 0.8033], ["O", 0.7855, 0.7728, 0.6923], ["O", 0.363, 0.5864, 0.8593], ["Al", 0.3543, 0.851, 0.9425], ["O", 0.5498, 0.5088, 0.7313], ["O", 0.4614, 0.9333, 0.6473], ["Al", 0.1912, 0.4954, 0.875], ["Al", 0.6608, 0.7141, 0.8143], ["O", 0.8547, 0.5535, 0.9103], ["O", 0.6753, 0.3153, 0.7513], ["Sc", 0.4853, 0.9603, 0.887], ["O", 0.6195, 0.8001, 0.6445], ["O", 0.2002, 0.8506, 0.9592], ["O", 0.8302, 0.1569, 0.6464], ["Al", 0.9934, 0.5177, 0.7723], ["O", 0.1879, 0.9019, 0.7143], ["Al", 0.0227, 0.6607, 0.8955], ["O", 0.752, 0.1425, 0.7557], ["Al", 0.4188, 0.0076, 0.8291], ["O", 0.5159, 0.9913, 0.9605], ["O", 0.8125, 0.6943, 0.6443], ["O", 0.5022, 0.5094, 0.96], ["O", 0.8571, 0.1256, 0.8383], ["O", 0.4991, 0.3039, 0.9127], ["O", 0.8695, 0.1471, 0.9615], ["Al", 0.8558, 0.4564, 0.6706], ["O", 0.3467, 0.1791, 0.96], ["O", 0.1136, 0.5681, 0.9007], ["Sc", 0.3575, 0.3509, 0.9304], ["Al", 0.9408, 0.7468, 0.7897], ["Sc", 0.1801, 0.9896, 0.9313], ["Al", 0.1688, 0.4995, 0.6614], ["Al", 0.8501, 0.1804, 0.682], ["O", 0.2291, 0.3713, 0.7444], ["O", 0.3159, 0.6437, 0.6457], ["O", 0.1606, 0.3328, 0.9588], ["O", 0.0187, 0.8548, 0.7588], ["O", 0.0381, 0.6579, 0.7994], ["O", 0.5332, 0.5034, 0.6502], ["Sc", 0.7377, 0.5895, 0.8755], ["Al", 0.3311, 0.929, 0.6715], ["O", 0.9691, 0.6758, 0.859], ["O", 0.8771, 0.5742, 0.7574], ["O", 0.8998, 0.3617, 0.796], ["O", 0.4234, 0.097, 0.6896], ["O", 0.9813, 0.8656, 0.8205], ["Sc", 0.0257, 0.3136, 0.8228], ["Al", 0.1002, 0.672, 0.8342], ["O", 0.7462, 0.0307, 0.7035], ["O", 0.9808, 0.3961, 0.7428], ["O", 0.0881, 0.8469, 0.8979], ["O", 0.1706, 0.8545, 0.6511], ["Al", 0.1191, 0.9923, 0.7354], ["Al", 0.6378, 0.9882, 0.7373], ["Al", 0.1032, 0.3757, 0.7221], ["O", 0.519, 0.6866, 0.6897], ["O", 0.3177, 0.6872, 0.9621], ["Al", 0.8361, 0.5023, 0.9469], ["O", 0.9934, 0.5103, 0.9598], ["O", 0.926, 0.1211, 0.911], ["O", 0.9317, 0.6186, 0.69], ["Al", 0.7086, 0.2473, 0.7865], ["O", 0.1517, 0.6553, 0.7468], ["O", 0.3714, 0.1235, 0.8121], ["Al", 0.6603, 0.6582, 0.9466], ["Al", 0.2872, 0.6801, 0.7224], ["Sc", 0.1525, 0.1889, 0.6712], ["O", 0.6398, 0.1573, 0.9076], ["Sc", 0.5138, 0.6992, 0.889], ["Al", 0.0577, 0.1576, 0.8847], ["O", 0.006, 0.486, 0.6489], ["O", 0.4182, 0.3768, 0.7729], ["O", 0.3562, 0.8041, 0.6933], ["O", 0.1068, 0.5243, 0.8435], ["O", 0.6053, 0.0918, 0.8074], ["Al", 0.0283, 0.1605, 0.9437], ["Al", 0.3518, 0.5047, 0.7727], ["Al", 0.4658, 0.7802, 0.6648], ["Sc", 0.732, 0.0319, 0.9279], ["O", 0.4729, 0.9711, 0.7402], ["Al", 0.0711, 0.8778, 0.8562], ["O", 0.2364, 0.4285, 0.8037], ["O", 0.3875, 0.7808, 0.9099], ["O", 0.5067, 0.9163, 0.845], ["O", 0.0671, 0.1509, 0.8071]]}, "structure_after_r2scan": {"lattice_angstrom": [[9.567, 5.524, 0.0], [-9.567, 5.524, 0.0], [0.0, 0.0, 46.16]], "sites_fractional": [["Ga", 0.999, 0.4981, 0.6075], ["Ga", 0.1675, 0.836, 0.6099], ["Ga", 0.9986, 0.0001, 0.609], ["Ga", 0.1663, 0.3338, 0.6066], ["Ga", 0.3321, 0.6641, 0.6057], ["Ga", 0.3298, 0.168, 0.6065], ["Ga", 0.5025, 0.4999, 0.6098], ["Ga", 0.6619, 0.8314, 0.606], ["Ga", 0.4966, 0.9935, 0.6089], ["Ga", 0.6697, 0.3364, 0.6103], ["Ga", 0.8288, 0.6687, 0.6055], ["Ga", 0.8319, 0.1645, 0.6083], ["N", 0.1643, 0.6678, 0.5946], ["N", 0.3328, 0.0008, 0.5948], ["N", 0.1624, 0.166, 0.5933], ["N", 0.336, 0.4981, 0.5938], ["N", 0.496, 0.8318, 0.5923], ["N", 0.5028, 0.334, 0.5948], ["N", 0.6615, 0.6645, 0.5924], ["N", 0.832, 0.9975, 0.5941], ["N", 0.6627, 0.1656, 0.5957], ["N", 0.834, 0.5012, 0.5946], ["N", 0.002, 0.8349, 0.5944], ["N", 0.9984, 0.3328, 0.5935], ["Ga", 0.166, 0.6673, 0.5519], ["Ga", 0.3334, 0.9998, 0.5522], ["Ga", 0.1656, 0.1663, 0.5514], ["Ga", 0.3346, 0.4996, 0.5516], ["Ga", 0.4997, 0.8336, 0.5509], ["Ga", 0.5012, 0.3342, 0.5523], ["Ga", 0.6651, 0.6659, 0.5511], ["Ga", 0.8337, 0.9998, 0.5519], ["Ga", 0.6656, 0.1666, 0.5527], ["Ga", 0.8331, 0.4996, 0.5519], ["Ga", 0.0011, 0.8343, 0.552], ["Ga", 0.9997, 0.3331, 0.5515], ["N", 0.0, 0.5, 0.5377], ["N", 0.1667, 0.8333, 0.5377], ["N", 0.0, 0.0, 0.5377], ["N", 0.1667, 0.3333, 0.5377], ["N", 0.3333, 0.6667, 0.5377], ["N", 0.3333, 0.1667, 0.5377], ["N", 0.5, 0.5, 0.5377], ["N", 0.6667, 0.8333, 0.5377], ["N", 0.5, 0.0, 0.5377], ["N", 0.6667, 0.3333, 0.5377], ["N", 0.8333, 0.6667, 0.5377], ["N", 0.8333, 0.1667, 0.5377], ["Ga", 0.0, 0.5, 0.4953], ["Ga", 0.1667, 0.8333, 0.4953], ["Ga", 0.0, 0.0, 0.4953], ["Ga", 0.1667, 0.3333, 0.4953], ["Ga", 0.3333, 0.6667, 0.4953], ["Ga", 0.3333, 0.1667, 0.4953], ["Ga", 0.5, 0.5, 0.4953], ["Ga", 0.6667, 0.8333, 0.4953], ["Ga", 0.5, 0.0, 0.4953], ["Ga", 0.6667, 0.3333, 0.4953], ["Ga", 0.8333, 0.6667, 0.4953], ["Ga", 0.8333, 0.1667, 0.4953], ["N", 0.1667, 0.6667, 0.4814], ["N", 0.3333, 1.0, 0.4814], ["N", 0.1667, 0.1667, 0.4814], ["N", 0.3333, 0.5, 0.4814], ["N", 0.5, 0.8333, 0.4814], ["N", 0.5, 0.3333, 0.4814], ["N", 0.6667, 0.6667, 0.4814], ["N", 0.8333, 1.0, 0.4814], ["N", 0.6667, 0.1667, 0.4814], ["N", 0.8333, 0.5, 0.4814], ["N", 0.0, 0.8333, 0.4814], ["N", 1.0, 0.3333, 0.4814], ["Ga", 0.1667, 0.6667, 0.439], ["Ga", 0.3333, 1.0, 0.439], ["Ga", 0.1667, 0.1667, 0.439], ["Ga", 0.3333, 0.5, 0.439], ["Ga", 0.5, 0.8333, 0.439], ["Ga", 0.5, 0.3333, 0.439], ["Ga", 0.6667, 0.6667, 0.439], ["Ga", 0.8333, 1.0, 0.439], ["Ga", 0.6667, 0.1667, 0.439], ["Ga", 0.8333, 0.5, 0.439], ["Ga", 0.0, 0.8333, 0.439], ["Ga", 1.0, 0.3333, 0.439], ["N", 0.0, 0.5, 0.4252], ["N", 0.1667, 0.8333, 0.4252], ["N", 0.0, 0.0, 0.4252], ["N", 0.1667, 0.3333, 0.4252], ["N", 0.3333, 0.6667, 0.4252], ["N", 0.3333, 0.1667, 0.4252], ["N", 0.5, 0.5, 0.4252], ["N", 0.6667, 0.8333, 0.4252], ["N", 0.5, 0.0, 0.4252], ["N", 0.6667, 0.3333, 0.4252], ["N", 0.8333, 0.6667, 0.4252], ["N", 0.8333, 0.1667, 0.4252], ["Ga", 0.0, 0.5, 0.3828], ["Ga", 0.1667, 0.8333, 0.3828], ["Ga", 0.0, 0.0, 0.3828], ["Ga", 0.1667, 0.3333, 0.3828], ["Ga", 0.3333, 0.6667, 0.3828], ["Ga", 0.3333, 0.1667, 0.3828], ["Ga", 0.5, 0.5, 0.3828], ["Ga", 0.6667, 0.8333, 0.3828], ["Ga", 0.5, 0.0, 0.3828], ["Ga", 0.6667, 0.3333, 0.3828], ["Ga", 0.8333, 0.6667, 0.3828], ["Ga", 0.8333, 0.1667, 0.3828], ["N", 0.1667, 0.6667, 0.3689], ["N", 0.3333, 1.0, 0.3689], ["N", 0.1667, 0.1667, 0.3689], ["N", 0.3333, 0.5, 0.3689], ["N", 0.5, 0.8333, 0.3689], ["N", 0.5, 0.3333, 0.3689], ["N", 0.6667, 0.6667, 0.3689], ["N", 0.8333, 1.0, 0.3689], ["N", 0.6667, 0.1667, 0.3689], ["N", 0.8333, 0.5, 0.3689], ["N", 0.0, 0.8333, 0.3689], ["N", 1.0, 0.3333, 0.3689], ["H", 0.3333, 1.0, 0.3468], ["H", 0.1667, 0.1667, 0.3468], ["H", 0.3333, 0.5, 0.3468], ["H", 0.5, 0.8333, 0.3468], ["H", 0.6667, 0.6667, 0.3468], ["H", 0.6667, 0.1667, 0.3468], ["H", 0.8333, 0.5, 0.3468], ["H", 0.0, 0.8333, 0.3468], ["H", 1.0, 0.3333, 0.3468], ["Ga", 0.0017, 0.5031, 0.9998], ["Ga", 0.1691, 0.8337, 0.9992], ["Ga", 0.002, 0.9998, 0.9991], ["Ga", 0.1661, 0.3346, 0.9996], ["Ga", 0.3344, 0.6703, 0.0015], ["Ga", 0.333, 0.1678, 0.0002], ["Ga", 0.4997, 0.4996, 0.0004], ["Ga", 0.6698, 0.8344, 0.9983], ["Ga", 0.5042, 0.9986, 0.001], ["Ga", 0.6716, 0.336, 0.0011], ["Ga", 0.8315, 0.6667, 0.0013], ["Ga", 0.8382, 0.1659, 0.9998], ["N", 0.166, 0.6681, 0.0146], ["N", 0.3364, 0.0016, 0.0137], ["N", 0.1675, 0.169, 0.0138], ["N", 0.3326, 0.5006, 0.0134], ["N", 0.5044, 0.8335, 0.0141], ["N", 0.5023, 0.3338, 0.0138], ["N", 0.6656, 0.6671, 0.0142], ["N", 0.8355, 0.9977, 0.0139], ["N", 0.6708, 0.1674, 0.0135], ["N", 0.836, 0.5023, 0.0145], ["N", 0.0017, 0.8332, 0.0129], ["N", 0.0014, 0.3363, 0.0136], ["Ga", 0.166, 0.6669, 0.0564], ["Ga", 0.3336, 0.0002, 0.056], ["Ga", 0.1666, 0.1671, 0.0561], ["Ga", 0.3329, 0.4997, 0.0561], ["Ga", 0.5013, 0.8334, 0.0563], ["Ga", 0.5002, 0.3334, 0.0562], ["Ga", 0.6664, 0.6672, 0.0562], ["Ga", 0.8334, 0.9991, 0.0559], ["Ga", 0.6675, 0.1666, 0.0561], ["Ga", 0.8341, 0.5004, 0.0565], ["Ga", 0.0006, 0.8337, 0.0558], ["Ga", 0.0003, 0.3339, 0.056], ["N", 0.0, 0.5, 0.0701], ["N", 0.1667, 0.8333, 0.0701], ["N", 0.0, 0.0, 0.0701], ["N", 0.1667, 0.3333, 0.0701], ["N", 0.3333, 0.6667, 0.0701], ["N", 0.3333, 0.1667, 0.0701], ["N", 0.5, 0.5, 0.0701], ["N", 0.6667, 0.8333, 0.0701], ["N", 0.5, 0.0, 0.0701], ["N", 0.6667, 0.3333, 0.0701], ["N", 0.8333, 0.6667, 0.0701], ["N", 0.8333, 0.1667, 0.0701], ["Ga", 0.0, 0.5, 0.1125], ["Ga", 0.1667, 0.8333, 0.1125], ["Ga", 0.0, 0.0, 0.1125], ["Ga", 0.1667, 0.3333, 0.1125], ["Ga", 0.3333, 0.6667, 0.1125], ["Ga", 0.3333, 0.1667, 0.1125], ["Ga", 0.5, 0.5, 0.1125], ["Ga", 0.6667, 0.8333, 0.1125], ["Ga", 0.5, 0.0, 0.1125], ["Ga", 0.6667, 0.3333, 0.1125], ["Ga", 0.8333, 0.6667, 0.1125], ["Ga", 0.8333, 0.1667, 0.1125], ["N", 0.1667, 0.6667, 0.1264], ["N", 0.3333, 1.0, 0.1264], ["N", 0.1667, 0.1667, 0.1264], ["N", 0.3333, 0.5, 0.1264], ["N", 0.5, 0.8333, 0.1264], ["N", 0.5, 0.3333, 0.1264], ["N", 0.6667, 0.6667, 0.1264], ["N", 0.8333, 1.0, 0.1264], ["N", 0.6667, 0.1667, 0.1264], ["N", 0.8333, 0.5, 0.1264], ["N", 0.0, 0.8333, 0.1264], ["N", 1.0, 0.3333, 0.1264], ["Ga", 0.1667, 0.6667, 0.1688], ["Ga", 0.3333, 1.0, 0.1688], ["Ga", 0.1667, 0.1667, 0.1688], ["Ga", 0.3333, 0.5, 0.1688], ["Ga", 0.5, 0.8333, 0.1688], ["Ga", 0.5, 0.3333, 0.1688], ["Ga", 0.6667, 0.6667, 0.1688], ["Ga", 0.8333, 1.0, 0.1688], ["Ga", 0.6667, 0.1667, 0.1688], ["Ga", 0.8333, 0.5, 0.1688], ["Ga", 0.0, 0.8333, 0.1688], ["Ga", 1.0, 0.3333, 0.1688], ["N", 0.0, 0.5, 0.1827], ["N", 0.1667, 0.8333, 0.1827], ["N", 0.0, 0.0, 0.1827], ["N", 0.1667, 0.3333, 0.1827], ["N", 0.3333, 0.6667, 0.1827], ["N", 0.3333, 0.1667, 0.1827], ["N", 0.5, 0.5, 0.1827], ["N", 0.6667, 0.8333, 0.1827], ["N", 0.5, 0.0, 0.1827], ["N", 0.6667, 0.3333, 0.1827], ["N", 0.8333, 0.6667, 0.1827], ["N", 0.8333, 0.1667, 0.1827], ["Ga", 0.0, 0.5, 0.2251], ["Ga", 0.1667, 0.8333, 0.2251], ["Ga", 0.0, 0.0, 0.2251], ["Ga", 0.1667, 0.3333, 0.2251], ["Ga", 0.3333, 0.6667, 0.2251], ["Ga", 0.3333, 0.1667, 0.2251], ["Ga", 0.5, 0.5, 0.2251], ["Ga", 0.6667, 0.8333, 0.2251], ["Ga", 0.5, 0.0, 0.2251], ["Ga", 0.6667, 0.3333, 0.2251], ["Ga", 0.8333, 0.6667, 0.2251], ["Ga", 0.8333, 0.1667, 0.2251], ["N", 0.1667, 0.6667, 0.2389], ["N", 0.3333, 1.0, 0.2389], ["N", 0.1667, 0.1667, 0.2389], ["N", 0.3333, 0.5, 0.2389], ["N", 0.5, 0.8333, 0.2389], ["N", 0.5, 0.3333, 0.2389], ["N", 0.6667, 0.6667, 0.2389], ["N", 0.8333, 1.0, 0.2389], ["N", 0.6667, 0.1667, 0.2389], ["N", 0.8333, 0.5, 0.2389], ["N", 0.0, 0.8333, 0.2389], ["N", 1.0, 0.3333, 0.2389], ["H", 0.3333, 1.0, 0.261], ["H", 0.1667, 0.1667, 0.261], ["H", 0.3333, 0.5, 0.261], ["H", 0.5, 0.8333, 0.261], ["H", 0.6667, 0.6667, 0.261], ["H", 0.6667, 0.1667, 0.261], ["H", 0.8333, 0.5, 0.261], ["H", 0.0, 0.8333, 0.261], ["H", 1.0, 0.3333, 0.261], ["O", 0.315, 0.4966, 0.9128], ["Sc", 0.5114, 0.1738, 0.9422], ["Sc", 0.476, 0.3034, 0.6702], ["O", 0.0328, 0.0195, 0.9595], ["O", 0.6713, 0.8385, 0.7393], ["O", 0.7981, 0.6349, 0.9612], ["O", 0.6332, 0.6368, 0.9088], ["O", 0.3582, 0.0011, 0.9191], ["O", 0.2147, 0.86, 0.8412], ["O", 0.2891, 0.1291, 0.7431], ["O", 0.6767, 0.8197, 0.9583], ["O", 0.0191, 0.2448, 0.6955], ["Al", 0.3683, 0.0319, 0.7252], ["O", 0.1859, 0.5222, 0.6998], ["Sc", 0.9689, 0.8177, 0.669], ["O", 0.619, 0.8998, 0.8973], ["O", 0.7342, 0.8939, 0.8159], ["Al", 0.7951, 0.2904, 0.734], ["O", 0.6912, 0.3427, 0.9606], ["Sc", 0.6477, 0.4701, 0.7675], ["Al", 0.3587, 0.3275, 0.735], ["O", 0.0001, 0.0027, 0.7111], ["O", 0.3967, 0.3561, 0.8347], ["Sc", 0.0096, 0.6979, 0.7281], ["O", 0.1689, 0.175, 0.9142], ["Sc", 0.1861, 0.5343, 0.9368], ["O", 0.0206, 0.0186, 0.862], ["Al", 0.5131, 0.2883, 0.832], ["Al", 0.6497, 0.6779, 0.6644], ["Al", 0.6684, 0.0055, 0.8279], ["O", 0.8079, 0.3089, 0.6958], ["Al", 0.9247, 0.0066, 0.8268], ["Al", 0.578, 0.2561, 0.8863], ["O", 0.4811, 0.6195, 0.8001], ["O", 0.6444, 0.392, 0.8615], ["Al", 0.8134, 0.9163, 0.7125], ["Sc", 0.2639, 0.2295, 0.8019], ["O", 0.3186, 0.193, 0.6456], ["O", 0.6219, 0.6437, 0.8489], ["O", 0.4739, 0.1324, 0.8599], ["O", 0.7485, 0.6609, 0.7906], ["Al", 0.544, 0.6639, 0.7261], ["O", 0.6901, 0.3685, 0.6509], ["O", 0.1669, 0.3486, 0.6468], ["O", 0.0172, 0.0061, 0.6493], ["O", 0.3268, 0.293, 0.6974], ["O", 0.1009, 0.3158, 0.866], ["O", 0.3907, 0.6385, 0.7452], ["Al", 0.3887, 0.5109, 0.8305], ["O", 0.6331, 0.3507, 0.8031], ["O", 0.7824, 0.7709, 0.6923], ["O", 0.3507, 0.5865, 0.8598], ["Al", 0.3458, 0.8528, 0.9431], ["O", 0.5427, 0.5036, 0.7309], ["O", 0.456, 0.9294, 0.6472], ["Al", 0.1737, 0.4973, 0.8715], ["Al", 0.6544, 0.7115, 0.8131], ["O", 0.8482, 0.552, 0.91], ["O", 0.6626, 0.3068, 0.7509], ["Sc", 0.4731, 0.9556, 0.8875], ["O", 0.6142, 0.7968, 0.6444], ["O", 0.1935, 0.8525, 0.9594], ["O", 0.8276, 0.1547, 0.6465], ["Al", 0.9845, 0.5157, 0.7718], ["O", 0.1837, 0.8985, 0.7139], ["Al", 0.0144, 0.6604, 0.8949], ["O", 0.7457, 0.1392, 0.756], ["Al", 0.4095, 0.0075, 0.8293], ["O", 0.5101, 0.9916, 0.9603], ["O", 0.8108, 0.6977, 0.644], ["O", 0.5021, 0.5083, 0.9603], ["O", 0.8465, 0.1242, 0.8379], ["O", 0.4945, 0.3033, 0.9126], ["O", 0.8643, 0.1482, 0.9613], ["Al", 0.8526, 0.4535, 0.6708], ["O", 0.3424, 0.18, 0.96], ["O", 0.103, 0.5629, 0.8989], ["Sc", 0.355, 0.3516, 0.9314], ["Al", 0.9341, 0.7524, 0.7896], ["Sc", 0.1738, 0.9913, 0.9312], ["Al", 0.1653, 0.4962, 0.6619], ["Al", 0.8455, 0.178, 0.6822], ["O", 0.2217, 0.3666, 0.745], ["O", 0.3119, 0.6397, 0.6457], ["O", 0.157, 0.3345, 0.9582], ["O", 0.0101, 0.8528, 0.758], ["O", 0.025, 0.6585, 0.7982], ["O", 0.5319, 0.5026, 0.6501], ["Sc", 0.7246, 0.585, 0.8753], ["Al", 0.3265, 0.9254, 0.6717], ["O", 0.96, 0.6761, 0.8585], ["O", 0.8663, 0.5643, 0.7552], ["O", 0.8906, 0.3598, 0.7954], ["O", 0.4197, 0.0939, 0.6895], ["O", 0.9712, 0.8664, 0.8206], ["Sc", 0.0143, 0.3106, 0.8218], ["Al", 0.088, 0.6739, 0.8329], ["O", 0.7432, 0.0281, 0.7038], ["O", 0.9741, 0.3921, 0.7428], ["O", 0.0814, 0.8469, 0.8974], ["O", 0.1675, 0.8539, 0.6508], ["Al", 0.1154, 0.9896, 0.7348], ["Al", 0.6335, 0.9845, 0.7377], ["Al", 0.0972, 0.3722, 0.7225], ["O", 0.5154, 0.6844, 0.6898], ["O", 0.3142, 0.6901, 0.9625], ["Al", 0.8333, 0.5026, 0.9467], ["O", 0.9922, 0.5134, 0.9592], ["O", 0.9193, 0.1205, 0.9107], ["O", 0.9278, 0.6171, 0.6891], ["Al", 0.6979, 0.2429, 0.7865], ["O", 0.1444, 0.6525, 0.7468], ["O", 0.3643, 0.1259, 0.8126], ["Al", 0.658, 0.6579, 0.9464], ["Al", 0.2809, 0.6774, 0.7226], ["Sc", 0.1488, 0.1871, 0.6714], ["O", 0.6333, 0.1552, 0.9076], ["Sc", 0.485, 0.6847, 0.8933], ["Al", 0.0522, 0.16, 0.8847], ["O", 0.0029, 0.4829, 0.649], ["O", 0.4115, 0.3734, 0.7733], ["O", 0.3495, 0.7987, 0.693], ["O", 0.0946, 0.5247, 0.8406], ["O", 0.5942, 0.0883, 0.8074], ["Al", 0.0219, 0.1619, 0.9436], ["Al", 0.3452, 0.5017, 0.7733], ["Al", 0.4608, 0.7768, 0.6649], ["Sc", 0.7247, 0.034, 0.9277], ["O", 0.4675, 0.9652, 0.7398], ["Al", 0.0623, 0.8788, 0.8563], ["O", 0.2352, 0.4257, 0.8051], ["O", 0.3621, 0.7726, 0.9104], ["O", 0.4967, 0.915, 0.8455], ["O", 0.0559, 0.1504, 0.8068]]}, "definitions": "The barrier for holes is the channel's valence edge less the insulator's, and that for electrons is the insulator's conduction edge less the channel's. By our own rule, the glass's valence edge passes over one filled level for every 20 anions, which in oxides usually puts it 0.2 to 0.7 eV under the highest, and with nitrogen can put it further. Its conduction edge passes over up to as many empty levels that are spread over fewer than ten atoms.", "run_times": ["r²SCAN and HSE06 on the channel's crystal (4 atoms): 11 s on 16 vCPUs (Intel Xeon).", "melt, quench and vibrations of the glass with PET-MAD, 6 runs (115 atoms): 1,125 to 2,298 s each on 4 vCPUs (AMD EPYC, Intel Xeon).", "r²SCAN relaxation of the glass in the DFT code, 6 runs (115 atoms): 76 to 217 s each on 16 vCPUs (AMD EPYC, Intel Xeon).", "levels of the glass in the DFT code, once with HSE06 and twice with dielectric-dependent PBE0, 6 runs (115 atoms): 185 to 466 s each on 16 vCPUs (AMD EPYC, Intel Xeon).", "melt and quench of the insulator on the channel with PET-MAD, 10 runs (302 atoms): 669 to 1,725 s each on 16 vCPUs (AMD EPYC, Intel Xeon).", "r²SCAN relaxation of the stack in the DFT code, 10 runs (392 atoms): 335 to 822 s each on 16 vCPUs (AMD EPYC, Intel Xeon)."]}